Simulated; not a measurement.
{"material": "amorphous SiO₂/largely crystalline HfO₂ with an oxide layer of 75% Ta and 25% Pr", "family": "dipole layers between amorphous silica and largely crystalline hafnia", "design": {"dopant": "Pr", "codopant": "Ta", "share": 75}, "added_cations_1e14_per_cm2": {"Pr": 1.81, "Ta": 5.44}, "method": "Learned potentials made this structure. NEP89 quenched the two films, and PET-MAD relaxed them, and then, with every mass set to 25 u, melted the middle of the stack at 5000 K, held it at 3200 K for 4.5 ps, cooled it to 1400 K in 9 ps and then to 100 K, and relaxed it. r²SCAN in our DFT code at 500 eV (PAW, Γ point, dipole correction) then relaxed it for up to 12 steps, towards 0.12 eV/Å. Atoms tagged 0 stayed where the potentials put them, and those tagged 2 moved as one body. The undoped stacks' and crystalline oxides' values were calculated beforehand in our DFT code, with the same PAW files. A threshold shift is the vacuum step of a blank, which is the same stack with a layer of HfO₂, less this stack's. The learned potential is poor for open 4f shells, so it melted La in place of Pr, and only the DFT relaxation tells the two apart. There Pr is trivalent, with its 4f electrons held in the core, so their levels are left out of the gap.", "check_against_measurements": "This method missed its check: for six elements, differences between mean shifts were 0.32 V off, where 0.25 was allowed and predicting no change gives 0.44. That supports a large change's direction, and not its size. The other quantities are unchecked. No measured shift was compared for Pr.", "limits": "There is no silicon channel, gate metal or fixed charge, and the layer was put at the interface by hand. The potentials have no explicit long-range electrostatics. PET-MAD's energies favour large dipoles more than r²SCAN's do, so it probably exaggerates differences between layers. The slab's free faces can set its gap. The melt's height is fixed by an assumed volume for each oxide, which the added thickness mostly repeats.", "note": "This is one small glass. Its step scatters from glass to glass by 0.6 to 1.2 V, depending on the layer, so only the mean of many is a prediction. A state's shares are as our DFT code divides it among the atoms, and another division would give other shares.", "caution": "Some of these results are doubtful; see the notes after them.", "zero_of_the_shifts": "The blank only adds HfO₂ to HfO₂, which should shift nothing, yet its vacuum step lies 0.26 ± 0.05 V from that of the stack with no layer, for an unknown cause. So the zero of these shifts is unsure by about that much, and those from the blank were mostly more negative than the measured ones. This layer's mean shift is negative from the blank and positive from the stack with no layer, so the calculation doesn't show which way it moves a threshold.", "threshold_shift_of_all_cells_V": {"mean": -0.26, "standard_error": 0.074, "cells": 127, "mean_from_the_stack_with_no_layer": 0.009}, "r2SCAN": {"vacuum_step_hafnia_less_silica_eV": -1.689, "slab_gap_eV": 3.295, "highest_filled_state_shares": {"Si": 0.01, "O": 0.95, "Hf": 0.02, "Ta": 0.0, "Pr": 0.02}, "lowest_empty_state_shares": {"Si": 0.01, "O": 0.33, "Hf": 0.04, "Ta": 0.61, "Pr": 0.01}, "threshold_shift_V": 0.838, "largest_force_left_eV_per_angstrom": 0.043, "dopants": {"Pr": {"effective_coordination_number": 4.13, "oxygen_bond_angstrom": 2.367, "share_of_its_oxygens_on_Si": 0.56, "share_of_its_oxygens_on_Hf": 0.44}, "Ta": {"effective_coordination_number": 5.31, "oxygen_bond_angstrom": 1.958, "share_of_its_oxygens_on_Si": 0.33, "share_of_its_oxygens_on_Hf": 0.52}}, "Si_O_Si_bridges": 42, "oxygens_on_one_Si": 12, "O_O_bonds": 0}, "structure_from_the_learned_potentials": {"cell_angstrom": [10.5, 10.5, 30.0], "elements": "Si O Si O O O O O O Si O O O O Si Si O Si O Si O O O O Si O Si Si O O Si O O Si Si Si O O O Si O Si O O O Si Si Si Si O O O O O O O O O O O Si Si O O Si O O Si O O O O O O O Hf Hf O O Hf O O O Hf O O Hf O Hf O O Hf O Hf O O Hf Hf O O Hf O O Hf O O O O Hf Hf Hf O O O O O Hf O Hf O O O O O O O O Hf Hf O O O Hf Hf Hf O O O O O O Hf Hf O O O Ta O O Pr Pr Ta O Ta O O O O Ta O Ta O O O Ta O O O O O", "tags": "00010100001101010001111001111001111101100101001000011001000111011110001111212111112121212121211111221211212122221112212222211211122122121222122211111111111111111111111111", "positions_angstrom": [[9.522, 5.212, 6.623], [1.116, 10.161, 7.833], [8.882, 2.516, 6.616], [2.441, 2.189, 12.059], [2.77, 6.05, 5.79], [4.591, 4.212, 14.824], [8.828, 3.955, 5.839], [6.67, 3.954, 9.189], [2.35, 8.626, 5.908], [1.227, 9.735, 6.244], [1.395, 0.258, 17.095], [7.786, 9.074, 13.394], [7.623, 1.512, 6.349], [4.603, 8.469, 10.075], [9.323, 7.994, 6.563], [3.278, 4.454, 9.391], [2.025, 3.406, 5.528], [4.542, 7.228, 9.074], [2.175, 1.933, 7.579], [1.326, 2.758, 10.951], [7.903, 0.748, 10.92], [0.796, 1.902, 9.662], [0.088, 2.557, 11.982], [5.944, 7.46, 8.255], [6.15, 8.318, 6.875], [5.517, 10.421, 11.795], [7.33, 8.098, 12.226], [10.463, 8.149, 9.597], [2.597, 0.194, 9.88], [8.635, 5.38, 7.99], [1.447, 2.0, 6.121], [7.517, 8.702, 10.667], [6.016, 2.436, 11.136], [6.627, 1.116, 11.876], [9.291, 5.797, 11.4], [0.382, 4.676, 14.027], [1.71, 0.561, 5.401], [4.18, 3.136, 9.562], [5.692, 7.865, 12.352], [3.375, 7.465, 6.359], [9.518, 6.581, 5.78], [5.515, 3.576, 16.091], [7.717, 8.217, 6.455], [4.155, 5.798, 9.775], [3.365, 7.484, 7.984], [2.111, 4.739, 6.504], [2.05, 9.679, 11.072], [8.258, 4.146, 8.966], [6.875, 0.624, 7.515], [3.033, 4.495, 7.8], [9.944, 7.774, 8.069], [6.939, 1.62, 13.357], [10.299, 8.141, 16.086], [5.924, 9.937, 6.967], [8.842, 2.826, 8.214], [9.8, 9.567, 10.002], [4.935, 7.755, 5.904], [0.576, 4.932, 7.003], [10.242, 9.147, 5.874], [1.462, 8.412, 10.191], [8.258, 9.999, 9.97], [5.714, 2.716, 9.572], [5.98, 1.523, 8.507], [10.014, 6.871, 10.486], [4.788, 8.981, 11.587], [8.813, 4.528, 10.476], [6.683, 6.059, 14.848], [1.67, 0.915, 8.731], [10.326, 1.927, 6.244], [8.086, 10.448, 8.36], [1.954, 4.169, 10.324], [3.253, 9.161, 12.051], [10.19, 9.323, 18.721], [8.416, 8.977, 20.578], [1.403, 4.709, 24.595], [1.362, 0.004, 19.271], [8.408, 6.154, 23.065], [4.829, 1.184, 20.805], [6.645, 4.191, 19.126], [10.149, 7.915, 20.412], [8.37, 6.005, 17.296], [1.47, 1.207, 20.92], [6.652, 2.318, 22.589], [10.165, 2.652, 20.477], [1.397, 2.265, 24.532], [4.918, 8.948, 20.668], [3.152, 3.561, 24.171], [1.361, 6.45, 20.887], [6.653, 3.568, 24.175], [10.163, 4.155, 18.93], [4.906, 9.959, 24.591], [3.154, 2.583, 20.46], [10.15, 7.561, 22.574], [3.128, 7.928, 20.487], [8.339, 1.16, 20.915], [1.306, 8.999, 20.739], [8.362, 0.024, 19.166], [4.917, 10.421, 19.061], [6.656, 10.288, 22.778], [8.409, 9.966, 24.589], [6.669, 2.567, 20.478], [3.156, 5.032, 22.779], [6.319, 8.622, 16.091], [6.601, 7.884, 20.374], [10.153, 10.287, 22.768], [3.234, 4.106, 19.025], [3.151, 2.311, 22.584], [9.927, 5.381, 15.164], [4.906, 0.902, 23.069], [10.156, 8.815, 24.157], [1.404, 0.899, 23.057], [10.145, 2.315, 22.578], [2.998, 1.46, 18.738], [3.277, 6.503, 19.071], [8.377, 6.453, 20.757], [8.404, 2.273, 24.541], [4.906, 6.15, 23.068], [6.168, 6.664, 18.716], [3.158, 8.813, 24.162], [6.666, 7.566, 22.583], [3.16, 7.559, 22.579], [3.158, 10.284, 22.771], [4.9, 4.711, 24.599], [8.627, 0.093, 16.919], [6.662, 1.314, 18.911], [1.406, 7.518, 24.527], [4.901, 3.74, 20.742], [1.494, 5.228, 19.248], [5.974, 6.809, 16.474], [8.416, 7.522, 24.54], [6.655, 5.039, 22.786], [3.078, 9.389, 19.084], [8.404, 0.906, 23.063], [1.405, 6.145, 23.061], [8.423, 5.152, 19.232], [4.899, 2.268, 24.545], [8.428, 3.678, 20.721], [4.911, 7.519, 24.538], [8.406, 4.716, 24.596], [10.155, 5.032, 22.775], [5.01, 6.358, 20.927], [6.661, 8.816, 24.167], [10.152, 3.562, 24.167], [1.407, 9.959, 24.582], [1.413, 5.621, 17.052], [7.033, 3.448, 15.629], [4.871, 5.152, 19.337], [10.343, 6.656, 18.788], [5.067, 4.695, 17.229], [6.851, 10.496, 15.148], [6.98, 4.367, 13.596], [10.309, 10.048, 16.337], [1.887, 5.306, 14.284], [3.048, 5.045, 15.762], [1.077, 10.404, 12.174], [10.12, 1.3, 19.036], [10.426, 0.315, 14.694], [6.64, 9.323, 18.873], [10.13, 6.394, 16.75], [4.295, 10.454, 17.07], [1.136, 1.483, 13.336], [2.696, 3.304, 16.539], [4.99, 2.074, 16.298], [7.983, 6.522, 12.128], [3.156, 1.385, 16.564], [2.53, 1.183, 14.758], [10.169, 5.183, 12.635], [3.957, 6.653, 16.045], [1.424, 3.727, 20.68], [0.503, 3.107, 14.34]]}, "structure_after_r2SCAN": {"cell_angstrom": [10.5, 10.5, 30.0], "elements": "Si O Si O O O O O O Si O O O O Si Si O Si O Si O O O O Si O Si Si O O Si O O Si Si Si O O O Si O Si O O O Si Si Si Si O O O O O O O O O O O Si Si O O Si O O Si O O O O O O O Hf Hf O O Hf O O O Hf O O Hf O Hf O O Hf O Hf O O Hf Hf O O Hf O O Hf O O O O Hf Hf Hf O O O O O Hf O Hf O O O O O O O O Hf Hf O O O Hf Hf Hf O O O O O O Hf Hf O O O Ta O O Pr Pr Ta O Ta O O O O Ta O Ta O O O Ta O O O O O", "tags": "00010100001101010001111001111001111101100101001000011001000111011110001111212111112121212121211111221211212122221112212222211211122122121222122211111111111111111111111111", "positions_angstrom": [[9.522, 5.212, 6.623], [1.116, 10.161, 7.833], [8.882, 2.516, 6.616], [2.402, 2.185, 11.914], [2.77, 6.05, 5.79], [4.626, 4.117, 14.443], [8.828, 3.955, 5.839], [6.67, 3.954, 9.189], [2.35, 8.626, 5.908], [1.227, 9.735, 6.244], [1.395, 0.188, 16.712], [7.758, 9.112, 13.312], [7.623, 1.512, 6.349], [4.581, 8.496, 10.036], [9.323, 7.994, 6.563], [3.272, 4.466, 9.384], [2.025, 3.406, 5.528], [4.542, 7.228, 9.074], [2.175, 1.933, 7.579], [1.284, 2.781, 10.856], [7.923, 0.732, 10.885], [0.75, 1.898, 9.595], [0.027, 2.55, 11.86], [5.944, 7.46, 8.255], [6.15, 8.318, 6.875], [5.509, 10.421, 11.741], [7.337, 8.092, 12.181], [10.501, 8.159, 9.563], [2.632, 0.212, 9.848], [8.635, 5.38, 7.99], [1.447, 2.0, 6.121], [7.525, 8.684, 10.61], [6.044, 2.429, 11.116], [6.647, 1.079, 11.826], [9.315, 5.817, 11.316], [0.423, 4.585, 13.803], [1.71, 0.561, 5.401], [4.177, 3.153, 9.578], [5.699, 7.845, 12.273], [3.375, 7.465, 6.359], [9.518, 6.581, 5.78], [5.519, 3.514, 15.732], [7.717, 8.217, 6.455], [4.159, 5.802, 9.782], [3.365, 7.484, 7.984], [2.111, 4.739, 6.504], [2.088, 9.657, 11.001], [8.258, 4.146, 8.966], [6.875, 0.624, 7.515], [3.033, 4.495, 7.8], [9.944, 7.774, 8.069], [6.965, 1.6, 13.292], [10.331, 8.085, 15.677], [5.924, 9.937, 6.967], [8.842, 2.826, 8.214], [9.83, 9.564, 9.987], [4.935, 7.755, 5.904], [0.576, 4.932, 7.003], [10.242, 9.147, 5.874], [1.517, 8.399, 10.108], [8.283, 9.976, 9.946], [5.708, 2.72, 9.556], [5.98, 1.523, 8.507], [10.074, 6.859, 10.414], [4.791, 8.974, 11.553], [8.784, 4.525, 10.463], [6.711, 6.02, 14.429], [1.67, 0.915, 8.731], [10.326, 1.927, 6.244], [8.086, 10.448, 8.36], [1.908, 4.197, 10.254], [3.26, 9.156, 12.026], [10.181, 9.251, 18.262], [8.429, 8.911, 20.168], [1.376, 4.644, 24.151], [1.361, -0.078, 18.852], [8.381, 6.089, 22.621], [4.814, 1.112, 20.385], [6.606, 4.052, 18.666], [10.139, 7.844, 19.993], [8.352, 6.018, 16.901], [1.459, 1.142, 20.485], [6.624, 2.253, 22.145], [10.128, 2.6, 20.029], [1.369, 2.2, 24.088], [4.892, 8.853, 20.24], [3.124, 3.496, 23.728], [1.362, 6.381, 20.457], [6.626, 3.503, 23.732], [10.111, 4.104, 18.497], [4.879, 9.894, 24.148], [3.128, 2.511, 20.041], [10.122, 7.496, 22.13], [3.109, 7.832, 20.041], [8.312, 1.105, 20.479], [1.284, 8.931, 20.31], [8.341, -0.053, 18.756], [4.901, 10.316, 18.669], [6.629, 10.223, 22.334], [8.381, 9.901, 24.146], [6.642, 2.479, 20.037], [3.129, 4.967, 22.336], [6.358, 8.503, 15.864], [6.602, 7.805, 19.962], [10.125, 10.222, 22.324], [3.209, 4.013, 18.624], [3.123, 2.246, 22.14], [9.914, 5.291, 14.872], [4.879, 0.837, 22.626], [10.128, 8.75, 23.714], [1.376, 0.834, 22.613], [10.117, 2.25, 22.134], [3.018, 1.352, 18.339], [3.275, 6.413, 18.629], [8.358, 6.38, 20.327], [8.377, 2.208, 24.097], [4.879, 6.085, 22.624], [6.224, 6.53, 18.36], [3.13, 8.748, 23.718], [6.639, 7.501, 22.139], [3.132, 7.494, 22.135], [3.13, 10.219, 22.327], [4.873, 4.646, 24.156], [8.566, 0.033, 16.579], [6.637, 1.222, 18.472], [1.378, 7.453, 24.083], [4.887, 3.668, 20.339], [1.473, 5.148, 18.821], [6.066, 6.692, 16.082], [8.388, 7.457, 24.096], [6.628, 4.974, 22.342], [3.062, 9.288, 18.643], [8.376, 0.841, 22.619], [1.378, 6.08, 22.617], [8.345, 5.078, 18.796], [4.871, 2.203, 24.101], [8.385, 3.617, 20.289], [4.884, 7.454, 24.094], [8.378, 4.651, 24.152], [10.127, 4.968, 22.332], [4.965, 6.287, 20.505], [6.634, 8.751, 23.724], [10.124, 3.497, 23.724], [1.379, 9.894, 24.138], [1.436, 5.548, 16.664], [7.063, 3.459, 15.389], [4.853, 5.059, 18.935], [10.364, 6.595, 18.386], [5.001, 4.628, 16.852], [6.659, 10.543, 15.097], [6.982, 4.219, 13.249], [10.267, 9.965, 16.033], [1.925, 5.234, 13.956], [3.099, 5.002, 15.419], [1.042, 10.355, 12.025], [10.109, 1.223, 18.619], [10.374, 0.298, 14.424], [6.637, 9.236, 18.495], [10.138, 6.361, 16.384], [4.39, 10.378, 16.662], [1.078, 1.435, 13.165], [2.756, 3.201, 16.176], [5.024, 1.998, 15.923], [8.031, 6.539, 12.044], [3.17, 1.32, 16.213], [2.547, 1.064, 14.443], [10.255, 5.131, 12.431], [4.01, 6.587, 15.624], [1.387, 3.653, 20.245], [0.531, 3.043, 14.221]]}, "notes_on_the_results": {"known_limit": "Where our DFT code holds a lanthanide's 4f shell in the core, it uses pslibrary's PAW files with an added f projector. That projector was set by agreement with VASP, so a repeat in VASP isn't wholly independent. "}, "run_times": ["melt and quench of 2 cells with the learned potential PET-MAD, 64 runs (170 atoms): 3,091 to 5,997 s each on 4 vCPUs (AMD EPYC, Intel Xeon).", "r²SCAN relaxation in our DFT code, 128 runs (170 atoms): 136 to 836 s each on 16 vCPUs (AMD EPYC, Intel Xeon).", "HSE06 single point in our DFT code, 4 runs (170 atoms): 491 to 578 s each on 16 vCPUs (AMD EPYC)."]}